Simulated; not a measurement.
{"formula": "BAs", "crystal": "BAs", "space_group": "F-43m", "property": "how much a point defect lowers the lattice thermal conductivity", "of": {"defect": "O on As's site", "site": "4c (0.25, 0.25, 0.25)", "charge": 1, "unpaired_electrons": 0, "guest's_distance_from_that_site_in_r²SCAN_Å": 0.57, "masses_amu": {"O": 16.0, "As": 74.9}, "1e20_per_cm3_as_percent_of_the_atoms": 0.14}, "series": ["Defects on As's site in BAs, at a charge of +1, as scatterers of heat", "O on As's site in BAs, at each charge, as a scatterer of heat", "O on As's site in different crystals, at a charge of +1, as a scatterer of heat"], "method": {"programs": "VASP 6.6.1 for the forces, phono3py 4.13 for three-phonon scattering and the Boltzmann equation, FourPhonon 1.3 for four-phonon scattering, and our own scripts for the sum over the three lowest branches, isotope scattering (by Tamura's formula), relaxations, force constants and T-matrix", "steps": ["The defect's spin and starting structure were taken from a separate search of ours in VASP, among several structures. By that search's energies in r²SCAN, set against HSE06's band edges, this is its stable charge for Fermi levels from 0 to 0.37 eV above the valence-band top, in a gap of 1.83 eV.", "It was relaxed in r²SCAN in supercells of 64 and 216 sites, and from r²SCAN's structure in HSE06 and in PBEsol in 64, each at that method's own lattice constants, in a uniform background charge. Since one k-point can distort a defect in the small supercell, r²SCAN relaxed it there with 4 symmetric ones, and the force that one alone then leaves was taken out of the other two methods' relaxations. Its distances and stretching constants are given for the large supercell in r²SCAN, and for the small one in the other two.", "In each of those, force constants were calculated for the guest and its first neighbours, and for any far-moved or spin-bearing atoms and their neighbours, by moves of ±0.02 Å, with symmetry used for equivalent atoms. HSE06 and PBEsol take the change from the small supercell to the large one from r²SCAN. Further out, to about 9 Å, the change in the force constants comes from the defect's strain and the pure crystal's third-order constants.", "Each phonon's rate of scattering is the T-matrix's, which holds to all orders for one defect in an endless crystal (after Mingo and others, 2010). It's averaged over the defect's orientations, multiplied by the concentration, and added to the phonon's other rates. A rate that is given for a frequency is a weighted mean over the phonons within about 12% of it, each scaled to it as the fourth power (or within about 20% and as the square, for the pure crystal's). So near a sharp resonance it can be far from the rate at that very frequency. Mass and bonds interfere, so their separate parts don't add up to the whole. A resonance here is a frequency at which one scattering channel's phase shift rises through an odd multiple of π/2, where that channel scatters as strongly as it can. It may be sharp or very broad, and is counted only if the shift goes on by at least 0.1π before it falls back. The shifts are found with the crystal's spectrum smoothed over about 0.2% of its highest frequency, so a resonance that needs a sharper feature of that spectrum, such as a flat band's edge, isn't counted. In 200 tests on coarser grids of frequencies and wavevectors, 96% gave the same result within 3%. In the others the lowest resonance moved by up to 60%, or was found on only one grid.", "The pure crystal was relaxed in each method, at 0 K and with no thermal expansion. HSE06's was relaxed in r²SCAN with the hybrid's change in the forces and stress added, as found in a supercell of 64 atoms.", "Its harmonic force constants come from moving each atom by ±0.02 Å, in r²SCAN in a supercell of 216 atoms. HSE06's and PBEsol's are those, plus the method's own difference from r²SCAN in 64 atoms. Each supercell has one k-point, away from Γ, and a cutoff of 420 eV. The dipoles' long-range part has VASP's Born charges in PBEsol, and the electronic permittivity in r²SCAN from our DFT code.", "Its third- and fourth-order constants were fitted to the forces in small, randomly shaken supercells, in r²SCAN and in PBEsol. HSE06 has no fit of its own. It takes r²SCAN's, with the third order multiplied by 1.04, the ratio of the two methods' cubic forces in one shaken supercell.", "The conductivity is the lattice's alone, with three-phonon, four-phonon and natural isotope scattering, and is a mean over directions unless one is named. Relaxation times were summed over a mesh of 29,791 wavevectors, except in the three lowest branches, which our own script summed over 6,000 distinct ones that crowd towards Γ. There the three- and four-phonon rates are interpolated, with the three-phonon ones near Γ calculated on meshes two and four times as fine. For longer waves than were calculated, both are taken to fall as the square of the frequency. What the full solution of the Boltzmann equation adds to the relaxation times' result was taken from a mesh of 9,261 wavevectors, and the tunnelling between branches was added."], "known_error": "This method missed our pass mark against measurements at 300 K. For 11 impurities that give few free carriers, r²SCAN's added thermal resistivity is typically off by a factor of 1.6, either way, where the mark was 1.5. The worst three are off by 2.5 to 3, and the conductivity itself typically by 22%. Of 21 pairs of their samples that differ clearly, 15 are in the right order. A twelfth impurity gave no result. It's much worse for dopants that give free carriers. For five in Si, 3C-SiC and GaN, the measured added resistivity is typically four times r²SCAN's, and can be far more, probably because the carriers' own scattering is left out. So these values aren't those of a crystal with that many free carriers. The change in the force constants is cut off beyond the nearest atoms, in every method alike. Against r²SCAN's own forces for a frozen sound wave, on ten dopants, that put the bonds' part of the scattering off by about 10% in the middle of the acoustic band, and by a typical factor of 1.5 (2.7 at worst) at the lowest frequencies tested, either way. Against published calculations of 12 defects, r²SCAN's added resistivity is within 40% for nine. For three shallow dopants it's about two to four times smaller than theirs, which we haven't explained."}, "results": {"r²SCAN": {"mean_conductivity_at_300_K_without_free_carriers_W_per_m_K": {"pure": 1450, "1e17 per cm³": 1390, "1e18 per cm³": 1060, "1e19 per cm³": 371, "1e20 per cm³": 94.6, "1e21 per cm³": 27.2}, "defects_per_cm3_that_lower_it_by": {"a tenth": 3e+17, "half": 2.9e+18}, "with_1e20_defects_per_cm3": {"fall_at_300_K_percent": 93, "added_thermal_resistivity_at_300_K_m_K_per_kW": 9.9, "conductivity_at_300_K_with_part_of_the_scattering_W_per_m_K": {"the change of mass alone": 225, "the change of the bonds alone": 91.6}, "other_conductivities_W_per_m_K": {"at 200 K": {"pure": 2620, "with_defects": 127}, "at 400 K": {"pure": 882, "with_defects": 79.2}, "at 600 K": {"pure": 435, "with_defects": 63.8}, "with boundaries that limit free paths to 20 nm, at 300 K": {"pure": 24.7, "with_defects": 15.5}, "with boundaries that limit free paths to 100 nm, at 300 K": {"pure": 111, "with_defects": 32.6}, "with boundaries that limit free paths to 1000 nm, at 300 K": {"pure": 617, "with_defects": 53.7}}, "below_which_half_of_the_heat_is_carried_by_relaxation_times_at_300_K": {"frequency_THz": {"pure": 5.7}, "free_path_nm": {"pure": 870}}, "mean_scattering_rates_of_phonons_at_300_K_per_ns": {"1.5 THz": {"by_the_defects": 1.3, "by_their_mass_alone": 0.13, "by_their_bonds_alone": 1.3, "in_the_pure_crystal": 3.8}, "2 THz": {"by_the_defects": 4.1, "by_their_mass_alone": 0.4, "by_their_bonds_alone": 5.1, "in_the_pure_crystal": 7.9}, "3 THz": {"by_the_defects": 23, "by_their_mass_alone": 1.9, "by_their_bonds_alone": 120, "in_the_pure_crystal": 8.1}, "4 THz": {"by_the_defects": 87, "by_their_mass_alone": 6.4, "by_their_bonds_alone": 120, "in_the_pure_crystal": 4.7}, "6 THz": {"by_the_defects": 99, "by_their_mass_alone": 37, "by_their_bonds_alone": 85, "in_the_pure_crystal": 3.8}, "8 THz": {"by_the_defects": 100, "by_their_mass_alone": 60, "by_their_bonds_alone": 88, "in_the_pure_crystal": 9.2}}}, "lowest_resonance": "none up to 8.8 THz, below which over 90% of the pure crystal's heat is carried", "the_guest's_neighbours": [{"to": "2 B", "distance_Å": 1.48, "stretching_constant_eV_per_Å2": 11.1}, {"to": "2 B", "distance_Å": 2.79, "stretching_constant_eV_per_Å2": -1.2}], "As's_neighbours_in_the_pure_crystal": [{"to": "4 B", "distance_Å": 2.07, "stretching_constant_eV_per_Å2": 8.2}], "principal_stiffnesses_against_moving_that_atom_alone_eV_per_Å2": {"O": [5.8, 10.5, 27.5], "As in the pure crystal": [20.2, 20.2, 20.2]}}, "HSE06": {"mean_conductivity_at_300_K_without_free_carriers_W_per_m_K": {"pure": 1620, "1e17 per cm³": 1550, "1e18 per cm³": 1150, "1e19 per cm³": 385, "1e20 per cm³": 97.6, "1e21 per cm³": 27.7}, "defects_per_cm3_that_lower_it_by": {"a tenth": 2.6e+17, "half": 2.6e+18}, "with_1e20_defects_per_cm3": {"fall_at_300_K_percent": 94, "added_thermal_resistivity_at_300_K_m_K_per_kW": 9.6, "conductivity_at_300_K_with_part_of_the_scattering_W_per_m_K": {"the change of mass alone": 238, "the change of the bonds alone": 95.9}, "other_conductivities_W_per_m_K": {"at 200 K": {"pure": 2810, "with_defects": 132}, "at 400 K": {"pure": 1010, "with_defects": 81.5}, "at 600 K": {"pure": 505, "with_defects": 65.8}, "with boundaries that limit free paths to 20 nm, at 300 K": {"pure": 25.3, "with_defects": 15.8}, "with boundaries that limit free paths to 100 nm, at 300 K": {"pure": 114, "with_defects": 33.1}, "with boundaries that limit free paths to 1000 nm, at 300 K": {"pure": 657, "with_defects": 54.5}}, "below_which_half_of_the_heat_is_carried_by_relaxation_times_at_300_K": {"frequency_THz": {"pure": 5.8}, "free_path_nm": {"pure": 960}}, "mean_scattering_rates_of_phonons_at_300_K_per_ns": {"1.5 THz": {"by_the_defects": 1.3, "by_their_mass_alone": 0.12, "by_their_bonds_alone": 1.3, "in_the_pure_crystal": 3.2}, "2 THz": {"by_the_defects": 4.1, "by_their_mass_alone": 0.38, "by_their_bonds_alone": 5.3, "in_the_pure_crystal": 6.8}, "3 THz": {"by_the_defects": 24, "by_their_mass_alone": 1.8, "by_their_bonds_alone": 140, "in_the_pure_crystal": 7.6}, "4 THz": {"by_the_defects": 89, "by_their_mass_alone": 6.1, "by_their_bonds_alone": 120, "in_the_pure_crystal": 4.7}, "6 THz": {"by_the_defects": 100, "by_their_mass_alone": 35, "by_their_bonds_alone": 85, "in_the_pure_crystal": 3.5}, "8 THz": {"by_the_defects": 110, "by_their_mass_alone": 64, "by_their_bonds_alone": 88, "in_the_pure_crystal": 8.4}}}, "lowest_resonance": "none up to 8.9 THz, below which over 90% of the pure crystal's heat is carried", "the_guest's_neighbours": [{"to": "2 B", "distance_Å": 1.48, "stretching_constant_eV_per_Å2": 11.5}, {"to": "2 B", "distance_Å": 2.77, "stretching_constant_eV_per_Å2": -1.4}], "As's_neighbours_in_the_pure_crystal": [{"to": "4 B", "distance_Å": 2.06, "stretching_constant_eV_per_Å2": 8.9}], "principal_stiffnesses_against_moving_that_atom_alone_eV_per_Å2": {"O": [5.9, 11.2, 28.7], "As in the pure crystal": [21.1, 21.1, 21.1]}}, "PBEsol": {"mean_conductivity_at_300_K_without_free_carriers_W_per_m_K": {"pure": 1250, "1e17 per cm³": 1210, "1e18 per cm³": 937, "1e19 per cm³": 341, "1e20 per cm³": 88.7, "1e21 per cm³": 24.8}, "defects_per_cm3_that_lower_it_by": {"a tenth": 3.2e+17, "half": 3.2e+18}, "with_1e20_defects_per_cm3": {"fall_at_300_K_percent": 93, "added_thermal_resistivity_at_300_K_m_K_per_kW": 10, "conductivity_at_300_K_with_part_of_the_scattering_W_per_m_K": {"the change of mass alone": 221, "the change of the bonds alone": 89.4}, "other_conductivities_W_per_m_K": {"at 200 K": {"pure": 2250, "with_defects": 120}, "at 400 K": {"pure": 770, "with_defects": 74.1}, "at 600 K": {"pure": 382, "with_defects": 59.4}, "with boundaries that limit free paths to 20 nm, at 300 K": {"pure": 24.3, "with_defects": 14.9}, "with boundaries that limit free paths to 100 nm, at 300 K": {"pure": 108, "with_defects": 30.3}, "with boundaries that limit free paths to 1000 nm, at 300 K": {"pure": 569, "with_defects": 48.8}}, "below_which_half_of_the_heat_is_carried_by_relaxation_times_at_300_K": {"frequency_THz": {"pure": 5.4}, "free_path_nm": {"pure": 840}}, "mean_scattering_rates_of_phonons_at_300_K_per_ns": {"1.5 THz": {"by_the_defects": 1.7, "by_their_mass_alone": 0.14, "by_their_bonds_alone": 1.9, "in_the_pure_crystal": 3.5}, "2 THz": {"by_the_defects": 5.6, "by_their_mass_alone": 0.44, "by_their_bonds_alone": 8.4, "in_the_pure_crystal": 7.3}, "3 THz": {"by_the_defects": 36, "by_their_mass_alone": 2.2, "by_their_bonds_alone": 160, "in_the_pure_crystal": 6.9}, "4 THz": {"by_the_defects": 110, "by_their_mass_alone": 8.3, "by_their_bonds_alone": 110, "in_the_pure_crystal": 4.9}, "6 THz": {"by_the_defects": 110, "by_their_mass_alone": 47, "by_their_bonds_alone": 82, "in_the_pure_crystal": 4.0}, "8 THz": {"by_the_defects": 97, "by_their_mass_alone": 52, "by_their_bonds_alone": 76, "in_the_pure_crystal": 11}}}, "lowest_resonance": {"frequency_THz": 7.6}, "the_guest's_neighbours": [{"to": "2 B", "distance_Å": 1.48, "stretching_constant_eV_per_Å2": 11.2}, {"to": "1 B", "distance_Å": 2.73, "stretching_constant_eV_per_Å2": -1.4}, {"to": "1 B", "distance_Å": 2.76, "stretching_constant_eV_per_Å2": -1.4}], "As's_neighbours_in_the_pure_crystal": [{"to": "4 B", "distance_Å": 2.07, "stretching_constant_eV_per_Å2": 8.4}], "principal_stiffnesses_against_moving_that_atom_alone_eV_per_Å2": {"O": [5.2, 9.7, 27.6], "As in the pure crystal": [19.5, 19.5, 19.5]}}}, "agreement": "At 300 K, 1e20 of these defects per cm³ lower the mean conductivity by 93% in r²SCAN, 94% in HSE06 and 93% in PBEsol. So the methods agree closely on the added resistivity, whose largest value is 1.09 times the smallest. Beside that of the As that it replaces, the guest's mean stiffness is 28% lower in r²SCAN, 27% lower in HSE06 and 27% lower in PBEsol. In every method the change of the bonds alone scatters more than that of mass. The lowest resonance is at 7.6 THz in PBEsol, but r²SCAN and HSE06 have none in the range that was searched.", "structure": {"host": {"cell_in_Å": {"r²SCAN": {"a": 4.787}, "HSE06": {"a": 4.768}, "PBEsol": {"a": 4.778}}, "sites_in_r²SCAN": [["B", "4a", 0.0, 0.0, 0.0], ["As", "4c", 0.25, 0.25, 0.25]], "starting_structure": "a measured one from the Crystallography Open Database"}, "the_guest's_place_in_r²SCAN_as_fractions_of_the_cell": [0.25, 0.131, 0.25], "nearby_atoms_in_r²SCAN_in_Å_from_the_guest_with_x_along_a_and_y_in_the_plane_of_a_and_b": [["O", 0.0, 0.0, 0.0], ["B", -0.95, -0.62, -0.95], ["B", 0.95, -0.62, 0.95], ["B", -1.4, 1.97, 1.4], ["B", 1.41, 1.97, -1.41], ["As", -2.37, -1.83, 0.03], ["As", -0.03, -1.83, 2.37], ["As", 2.37, -1.83, -0.03], ["As", 0.03, -1.83, -2.37], ["As", -2.28, 0.57, -2.28], ["As", 2.28, 0.57, 2.28], ["As", 2.41, 0.55, -2.41], ["As", -2.41, 0.55, 2.41], ["B", -1.22, -3.06, 1.22], ["B", 1.22, -3.06, -1.22]]}, "notes": {"on all the methods": ["These values are for this defect alone, spread at random, with no clusters or precipitates. The higher concentrations may be far more than the crystal can dissolve.", "A charged defect comes with free carriers or with other defects that balance its charge, and their own scattering is left out, as is any heat that carriers conduct. For a shallow dopant, the free carriers can scatter more than the dopant does.", "In r²SCAN the guest has moved 0.6 Å off the site of the As that it replaces, so it isn't a plain substitution.", "Spin–orbit coupling is left out.", "In r²SCAN, the added resistivity at 1e20 per cm³ changes by 5.8% without the finest mesh of wavevectors, by relaxation times.", "In the small supercell, one k-point leaves a force of up to 0.13 eV/Å in r²SCAN on the structure that was relaxed with several. So the defect feels its periodic images strongly there, and the other methods' differences from r²SCAN are less sure.", "The pure crystal's own force constants and scattering rates were calculated once beforehand, in 80 core-hours, which the runs below leave out.", "VASP prints its BRMIX warning once in a charged cell's first, rough run, since that starts from neutral atoms' density. That one is harmless."], "on r²SCAN": ["Left free, it lost some of the symmetry of r²SCAN's structure in the small supercell, but gained under 1 meV by that. The single k-point lacks that symmetry too and is the likely cause, so it was relaxed again with the symmetry held, and that is the structure used."]}, "run_times": ["r²SCAN relaxation in VASP, 3 runs (64 to 216 atoms): 261 to 500 s each on 32 vCPUs (AMD EPYC, Intel Xeon).", "r²SCAN relaxation in VASP (64 atoms): 36 s on 16 vCPUs (AMD EPYC).", "r²SCAN force constants in VASP (64 atoms): 1,295 s on 16 vCPUs (AMD EPYC).", "the change in the force constants, and the supercell's stability, 4 runs: 1 to 2 s each on 4 vCPUs (AMD EPYC).", "r²SCAN force constants in VASP, 4 runs (216 atoms): 820 to 1,952 s each on 32 vCPUs (AMD EPYC, Intel Xeon).", "the T-matrix, and the Boltzmann equation in phono3py, 3 runs: 276 to 305 s each on 16 vCPUs (Intel Xeon).", "the scattering's phase shifts, for any resonances, 3 runs: 60 to 70 s each on 16 vCPUs (AMD EPYC).", "HSE06 relaxation in VASP (64 atoms): 346 s on 16 vCPUs (AMD EPYC).", "HSE06 force constants in VASP, 2 runs (64 atoms): 358 to 2,376 s each on 16 vCPUs (AMD EPYC).", "PBEsol relaxation in VASP (64 atoms): 57 s on 16 vCPUs (AMD EPYC).", "PBEsol force constants in VASP (64 atoms): 316 s on 16 vCPUs (AMD EPYC)."]}